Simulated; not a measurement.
{"formula": "Mg3MoN4", "space_group": "Pmn2_1", "property": "point defect", "of": {"defect": "Mo on Mg's site", "site": ["Mg", "4b", 0.2476, 0.3309, 0.4993]}, "method": {"name": "HSE06 supercell at one k-point, with the atoms held where r²SCAN left them after a search in PBEsol, and corrected for its size", "program": "VASP 6.6.1, with our DFT code for the band gap and the permittivities, and pydefect 0.10.1 for the correction", "known_error": "This sort of defect wasn't checked systematically, but donors' levels deeper than 0.1 eV were 0.3 eV from measured ones on average, and anion vacancies' 0.5 eV."}, "notes": ["Where Mo has a partly filled d or f shell, its levels are less sure, since its structures and spins come from semilocal functionals, and a hybrid too can misplace such a shell.", "Each charge's spin was chosen at a k-point that splits degenerate levels, and in PBEsol unless another came close there, so a higher one may be the true one. Only the nearest neighbours are listed, so longer bonds may be left out.", "The remaining notes are on the crystal's structure and ground state.", "The gap in r²SCAN is typically 20 to 30% too narrow, by our tests."], "caution": "Some of these results are doubtful; see the notes after them.", "values": {"host_band_gap_eV": 4.25, "stable_charges": [4, 3, 2, 1, 0, -1], "transition_levels": [{"charges": "+4/+3", "above_valence_band_eV": 0.7, "below_conduction_band_eV": 3.55}, {"charges": "+3/+2", "above_valence_band_eV": 1.37, "below_conduction_band_eV": 2.89}, {"charges": "+2/+1", "above_valence_band_eV": 2.15, "below_conduction_band_eV": 2.11}, {"charges": "+1/0", "above_valence_band_eV": 3.01, "below_conduction_band_eV": 1.24}, {"charges": "0/-1", "above_valence_band_eV": 3.87, "below_conduction_band_eV": 0.38}]}, "structure": {"cell": {"a": 6.726, "b": 5.816, "c": 5.229}, "sites": [["Mg", "2a", 0, 0.1612, 0], ["Mg", "4b", 0.2476, 0.3309, 0.4993], ["Mo", "2a", 0, 0.8293, 0.4906], ["N", "2a", 0, 0.1351, 0.5969], ["N", "2a", 0, 0.8266, 0.1381], ["N", "4b", 0.2305, 0.6774, 0.5976]], "relaxed_in": "r²SCAN", "starting_structure": "a calculated one from the Materials Project"}, "ground_state": {"method": "r²SCAN", "program": "our DFT code", "energy_above_hull_meV_per_atom": 0, "magnetic_order": "none"}, "notes_on_the_results": {"notes": ["Charges from +4 to −2 were calculated, in a supercell of 64 atoms whose images lie 10.3 Å apart. There, at one mean-value k-point, away from Γ, VASP relaxed 31 defect structures with PBEsol, and then, with r²SCAN, the best at each charge that the defect held. A relaxation stops, often at its first step in the second functional, once it is predicted to gain under 4 meV more in the first or 8 meV in the second, and that gain is counted. One that runs out of steps may have up to 50 meV left. The size correction (after Kumagai and Oba) uses a static permittivity of 8.6 to 10.8 by axis. Of two sites it is on the one that is lowest at a charge of +4, by 0.11 eV in PBEsol. Its other charges were started only there, and on another site its levels may differ.", "VASP then ran HSE06 on seven of the defect's structures and on the perfect cell, with the atoms held. Those are the states that were stable in r²SCAN or might become so, with any other spin that lay lowest in PBEsol but that neither of the two could hold, and the hybrid hasn't tested any other charge. The valence-band top is the perfect cell's highest level, moved by r²SCAN's step from its k-point to the true top, and the gap of 4.3 eV is HSE06's by our DFT code.", "As the Fermi level rises through the gap, the defect's charge goes from +4 to +3, then +2, then +1, then 0, then −1. (+4/+3) lies 0.70 eV above the valence-band top and 3.55 eV below the conduction-band bottom. (+3/+2) lies 1.37 eV above the valence-band top and 2.89 eV below the conduction-band bottom. (+2/+1) lies 2.15 eV above the valence-band top and 2.11 eV below the conduction-band bottom. (+1/0) lies 3.01 eV above the valence-band top and 1.24 eV below the conduction-band bottom. (0/−1) lies 3.87 eV above the valence-band top and 0.38 eV below the conduction-band bottom.", "Counting from the valence-band top, the study from r²SCAN's energies, in the same gap, has (+4/+3) at 0.81 eV; (+3/+2) at 1.46 eV; (+2/+1) at 2.17 eV; (+1/0) at 2.98 eV; (0/−1) at 3.82 eV.", "At a charge of +4, it has 4 N at 1.88 Å, where Mg had 4 N at 2.06 to 2.11 Å. At a charge of +3, with one unpaired electron and 80% of the atoms' spin on one Mo, it has 4 N at 1.92 to 1.95 Å, where Mg had 4 N at 2.06 to 2.11 Å. At a charge of +2, with two unpaired electrons and 84% of the atoms' spin on one Mo, it has 4 N at 1.97 to 2.10 Å, where Mg had 4 N at 2.06 to 2.11 Å. At a charge of +1, with one unpaired electron and 79% of the atoms' spin on one Mo, it has 5 N at 1.96 to 2.37 Å, where Mg had 4 N at 2.06 to 2.11 Å, and lies 0.5 Å off the site. At a charge of 0, it has 3 N at 1.93 to 2.03 Å, where Mg had 4 N at 2.06 to 2.11 Å (of which 1 N is now 2.49 Å away), and lies 0.6 Å off the site.", "At a charge of +4, HSE06 leaves a force of 0.9 eV/Å, net of any in the perfect cell, on an atom, so that state might gain up to some tenths of an eV by relaxing.", "In r²SCAN another spin lay about as low at a charge of −1. The hybrid may not have been run with that spin, so such a charge may be more stable than it seems here.", "In the study in r²SCAN, the last electron at a charge of −1 is bound hardly more deeply, if at all, than one that traps itself in the perfect crystal, which gains 0.30 eV with its self-interaction avoided. So it may belong or pass to the host, and that charge may not be stable. HSE06 often makes so wide a gap too narrow, by a few tenths of an eV or, in the widest, by over 2 eV, so levels may lie further from one edge or both than is given, and one just inside the true gap may be missed.", "The remaining notes are on the crystal's structure and ground state.", "Learned potentials relaxed some other structures of this formula and put them higher, and DFT didn't calculate them, so one may still be lower."]}, "run_times": {"this_property": ["Our DFT code, r²SCAN single point (16 atoms, 48 k-points): 7 s on 4 vCPUs (AMD EPYC 9R45).", "Our DFT code, HSE06 single point with band energies (16 atoms, 36 k-points, bands at 6 k-points): 66 s on 16 vCPUs (AMD EPYC).", "Our DFT code, r²SCAN single point with band energies (16 atoms, 108 k-points, bands at 4 k-points): 15 s on 4 vCPUs (AMD EPYC).", "Our DFT code, r²SCAN DFPT Γ-point phonons, permittivity and Born charges with their ground state (16 atoms, 48 k-points, further k-points of its own for the field's response): 91 s on 4 vCPUs (Intel Xeon 6975P-C).", "pydefect, finite-size charge corrections, 38 runs: 1 to 3 s each on 4 vCPUs (AMD EPYC), summing to 84 s.", "Its runs, timed or not, include those on the perfect crystal, and the semilocal search for the defect's structures."]}}